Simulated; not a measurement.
{"formula": "Rb6AuI3Br2", "space_group": "C2/m", "property": "orbital make-up of the electronic states", "method": {"name": "r²SCAN+rVV10, with Löwdin's projections of the states", "program": "our DFT code", "known_error": "In our tests on 61 crystals, our DFT code and VASP agreed within 0.05 eV on a centre and 1 point on a share nine times in ten, but another choice of orbitals often changes a share by 10 to 60% of itself, and typically moves a centre by 0.1 eV, or by 0.3 for an early metal's d and 0.7 for a metal's p."}, "notes": ["Our DFT code projects the states on free atoms' orbitals, made orthogonal by Löwdin's method, and our own script averages over energy, so counts and shares are approximate.", "A shell's centre is the mean energy of the middle 80% of its filled states, over all its element's atoms, and its marks are the means around their 10% and 90% points. Its count includes its share of the bonds, so a formally empty shell has one too.", "Energies are from the valence-band top, and states are counted down to −12 eV, or −17 for Rb 4p, I 5p and Br 4p. A shell may have gaps between its marks, so its centre is a mean and needn't be a level. Weight in a distant band can pull a mark far out, and the centre too.", "The shares of the highest filled and the lowest empty state are means over any states that are degenerate with them. Those within 0.3 eV can differ, since a flatter band nearby can outweigh that state.", "These states are calculated without spin–orbit coupling, which would split Au 5d, Br 4p, I 5p and Rb 4p.", "The remaining notes are on the crystal's structure and ground state.", "In our tests on compounds of Rh, Ir, Pd, Pt or Au with oxygen or a halogen, the gap in r²SCAN+rVV10 was typically 30 to 50% narrower than HSE06's, which may itself be too wide.", "With spin–orbit coupling a gap in r²SCAN+rVV10 is usually too narrow, so it needn't be nearer the real one than the gap without."], "caution": "Some of these results are doubtful; see the notes after them.", "values": {"filled_shells": {"Rb 4p": {"electrons_per_atom": 6.0, "centre_eV": -9.68, "lower_mark_eV": -9.8, "upper_mark_eV": -9.5}, "Au 5d": {"electrons_per_atom": 10.0, "centre_eV": -0.95, "lower_mark_eV": -1.0, "upper_mark_eV": -0.8}, "I 5p": {"electrons_per_atom": 5.7, "centre_eV": -0.75, "lower_mark_eV": -1.2, "upper_mark_eV": -0.5}, "Br 4p": {"electrons_per_atom": 5.8, "centre_eV": -1.36, "lower_mark_eV": -1.6, "upper_mark_eV": -1.0}}, "shares_within_0.3_eV_of_the_valence_band_top_percent": {"I 5p": 18, "Br 4p": 1, "Au 5d": 1, "the rest": 80}, "shares_within_0.3_eV_of_the_conduction_band_bottom_percent": {"I 5p": 3, "Br 4p": 1, "the rest": 96}, "shares_of_the_highest_filled_state_percent": {"I 5p": 4, "Br 4p": 1, "Au 5d": 1, "the rest": 95}, "shares_of_the_lowest_empty_state_percent": {"I 5p": 2, "Br 4p": 1, "the rest": 97}}, "structure": {"cell": {"a": 21.8, "b": 5, "c": 10.011, "beta": 103.18}, "sites": [["Rb", "4i", 0.1635, 0, 0.0947], ["Rb", "4i", 0.1706, 0, 0.5742], ["Rb", "4i", 0.4955, 0, 0.758], ["Au", "2a", 0, 0, 0], ["I", "2c", 0, 0, 0.5], ["I", "4i", 0.334, 0, 0.1659], ["Br", "4i", 0.333, 0, 0.6656]], "relaxed_in": "r²SCAN+rVV10", "starting_structure": "a calculated one from the Alexandria database"}, "ground_state": {"method": "r²SCAN+rVV10", "program": "our DFT code", "energy_above_hull_meV_per_atom": 25, "magnetic_order": "none"}, "notes_on_the_results": {"notes": ["The highest energy at which Rb 4p holds most of the states is −9.48 eV, and the next band begins 7.80 eV above that.", "The rest of the states lies in shells that aren't named, such as most elements' outer s, or in no orbital, as between the atoms. At the valence-band top and conduction-band bottom it is so large that the named shells are a poor description. Most metals' empty p shells aren't projected on, so their neighbours' counts and shares take in part of that weight."]}, "run_times": {"this_property": ["Our DFT code, r²SCAN+rVV10 single point with density of states (12 atoms, 75 k-points, 864-point k-mesh for the density of states): 39 s on 16 vCPUs (AMD EPYC)."]}}